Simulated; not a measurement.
{"film": "Ru", "face": "Ru(0001)", "precursor": "Ru(EtCp)(dmpd)", "co_reactants": ["H2O"], "abbreviations": {"dmpd": "2,4-dimethylpentadienyl, C7H11", "Hdmpd": "2,4-dimethyl-1,3-pentadiene, C7H12", "EtCpH": "1-ethylcyclopentadiene, C7H10", "EtCp": "ethylcyclopentadienyl, C7H9"}, "about": "A calculated cycle of thermal atomic layer deposition (ALD), in growth on one face of the film itself, so it says nothing of nucleation on another material. Its values are calculated, and use a measurement only where they say so. The precursor and the process may never have been tried, and volatility wasn't calculated. * marks an adsorbed species, (g) a gas and (s) a solid. Formulas show which atoms are joined, and no multiple bonds.", "caveat": "In rev-vdW-DF2's tests of this slab with Cl, CO and an adatom, a finer k-mesh than the energies' moved an energy of adsorption by up to 0.01 eV (0.5%), a wider cell (where the site was the same) by 0.01 eV (0.6%), and more held layers by 0.07 eV (3.3%), where the percentages are of those energies' mean size.", "series": ["Thermal ALD on Ru(0001) with H2O, in which the metal's precursor changes", "Thermal ALD on Ru(0001) from Ru(EtCp)(dmpd), in which the co-reactant changes", "Thermal ALD from Ru(EtCp)(dmpd) and H2O, in which the film or its face changes"], "conditions": "Ru(EtCp)(dmpd) at 10 Pa for 2 s, then H2O at 100 Pa for 10 s, each followed by 5 s in vacuum.", "method": {"slab": "The slab was cut from the crystal at rev-vdW-DF2's lattice (a = 2.711, c = 4.276 Å), and is 6.4 Å thick, with its lowest 50% of atoms held.", "dft": "Plane-wave PAW DFT in our DFT code. Each adsorbed fragment and each step was calculated alone on a slab about 11 to 14 Å wide. Learned potentials proposed poses and paths, and rev-vdW-DF2 gave the structures and the adsorbates' harmonic vibrations. r²SCAN+rVV10, optB88-vdW and RPBE are single points on those. optB88-vdW is close kin to rev-vdW-DF2, so their agreement shows little. RPBE has no dispersion, and can leave a molecule unbound on those structures, which acts as a false barrier to its landing, so its kinetics means little for bulky precursors.", "network": "The steps were listed by rule: the loss of each ligand, the scissions of small fragments, chosen transfers of H and of ligands, and the ways to volatile products. A step outside that list may be faster. A metal complex or silane that any of our cycles doses is taken only in the pose in which it lands, even where a step makes it on the face. Some have a form that is lower by 0.2 to about 2 eV, so such a step can be far too slow. A larger ligand breaks down only by the one or two routes that a rough search with the learned potential PET-MAD found easiest, and takes H in one order. That choice matters: for one Ru precursor, adding other cycles' carbon fragments cut the growth 7 to 600 times, and the precursor's own deposition thousands of times.", "rates": "Harmonic transition-state theory, on the adsorbates' own modes less a saddle's lowest, with those under 50 cm⁻¹ raised to that, and ideal gases with their full entropy. There's no tunnelling, and equivalent paths count once. Diffusion and a molecule's landing in its adsorbed state are assumed to have no barrier. An atom joins or leaves a solid, with no barrier, as a bare adatom. On a flat face a lone one usually lies well above the solid, so the last ligand may leave more easily at a real step or island. A metal atom can also do so with one of the face's O, as at a kink, and in a further run with one halogen. Either can give etching, which may or may not be real. Where DFT's layers of a compound film's own elements, or of Al or Zn, gather into islands, atoms also pass straight between those and the solids, which can speed etching as well as growth, though a step's values are a lone adatom's. Other atoms first have to leave theirs.", "simulation": "Our own mean-field rate equations, with 15 sites a nm² and nothing fitted to measurements, ran from the clean face for up to 100 cycles. Residues can go on building up for thousands, so even a growth that isn't marked as still changing may later fall, or stop. By-products never return, one with a metal, Si or B but no C or H leaves no faster than its vapour pressure in that functional allows (where it isn't also a reactant, and the calculated solids and 100 Pa of O2 can make it up; RPBE's is often many powers of ten above the others', and can give false etching), and the face keeps its structure. In a cycle, residues stay on top and block the face, and a solid that their chemical potentials favour is only noted. The precursor was also run by itself, on the steps that all its cycles on this face share, and once more with its metal's carbides, nitrides, oxides and phosphides free to grow and one atomic layer of the film within reach. Any carbon of its own can also become graphite, with no barrier, in a third such run, and in no other. In those three its own O, and its N except on a nitride, are crowded as its other fragments are. No other solid has a surface of its own, so the model can miss the growth of an oxide that ends a real window. The cycles ended sooner only where they repeated exactly, or were very slow to integrate. Any others are marked as still changing if their deposit varied by over 5% plus 0.005 atoms a nm² in the last 30, unless they swing. A swing's mean can depend on the time steps. Bare foreign adatoms that are under 1e-20 a site name no solid, unless the face also holds islands of them, or bare carbon chains.", "crowding": "A fragment's binding weakens as in DFT's layers of it, or of one with the same two or more atoms other than H, and steeply beyond the densest, which a small cell can make too sharp for a large ligand. Any other, and NH3, is raised by the layer's spreading pressure times its van der Waals footprint, and if it's volatile by at most its binding. Any attraction in DFT's layers is left out, unless single atoms gather into islands. A gas with a calculated vapour pressure counts as volatile above 1e-4 Pa, a sharp switch that can itself start or stop the growth. Only this cycle's own layers lend their curves, so another cycle on this face may crowd the same fragment differently. A molecule that may lie on top of the layer takes almost no room, so one that evaporates slowly can pile up past a layer. A metal complex's saddle is raised as its reactants are, and any other by the mean of its two sides. There are no hydrogen bonds between unlike species, so NH3 and H2O are hindered too much. In 5678 of our rev-vdW-DF2 calculations of a fragment or a saddle in a layer of another, made after this rule was chosen, the mean rise was 0.52 eV, and 0.80 eV by this rule, whose mean error was 0.50 eV (77% of the rises' mean size). 40% of those layers were of O, CO, Cl or F, and 75% on pure metals. A full layer can jam, since a step's products need their whole size in it, which can give a false lack of growth. Growth can be very sensitive to those sizes: making one residue 7% smaller cut one cycle's a hundredfold, and giving fragments that differ only in H their own sizes, in place of one, moved some onsets by over 200 K, in several functionals alike. The model also assumes that H crowds only H, that bare metal atoms crowd only each other, that a co-reactant's own O, N, halogen, Si, B, Al or Zn species crowd only each other (but for O beside a halide or oxide precursor), and that all the rest crowd each other. In DFT's layers those groups do crowd each other. The assumption stands in for a real layer's defects and for reactions on top of it, so the groups' amounts can add up to more than a real face holds. One further run has a single group. Where a layer was calculated in two cells, and its lone fragment binds more strongly in the wider one than in the narrower, that gain is left out, as is any smaller repulsion."}, "checks_against_measurements": ["This model missed our pass mark against published processes (70% of each outcome right, and temperatures within 50 K, better than guessing their median and 75% in order). So did an earlier version, whose cases guided its changes. It ran at its own doses, on flat faces, and is fitted to no case, but wasn't built blind to any. Growth counted, self-limited or not, at any temperature that the paper tried, unless one foreign solid stayed favoured. The figures are rev-vdW-DF2's. Its new cases are too few for a pass. Of 6 processes that grew the metal, it grew it in 3, but all of those are just old cases with one more dose. In 6 that grew an oxide or a nitride, it grew no metal, but nothing else either. For 7 precursors, its temperatures of decomposition were a mean 219 K from the published ones (42% of the absolute temperature; +162 K with its sign), or 120 K (23%; +40 K) if their carbon can become graphite, against 85 K for guessing their median. Many of the published ones are only upper bounds, and one is disputed. On the old cases, which are no test of the changes, it grew the metal in 19 of the 24 that did (RPBE in 4, and rev-vdW-DF2 in 2 if every adsorbate crowds every other), and wrongly in 3 of the 11 that didn't. It was off by 78 K (16%; +58 K) in 18 lowest reported temperatures of growth, against 47 K for guessing, and by 267 K (50%; +255 K) in 8 of decomposition, or 126 K (24%; +37 K) with graphite, against 86 K. Temperatures outside 50 to 650 °C count as those ends, and without graphite 9 of the 15 precursors didn't decompose below 650 °C. Most of the processes that grew the metal burn the ligands of Ru, Rh or Ir, and none confirms the model's growth from a chloride, or of a silicide or an aluminide.", "Against the tabulated enthalpies of 26 whole reactions of 12 precursors (halides, carbonyls and RuO₄), for each molecule of precursor, the mean absolute error was 1.57 eV (47% of the mean size) in rev-vdW-DF2, 1.59 (47%) in r²SCAN+rVV10, 1.94 (57%) in optB88-vdW and 1.76 (52%) in RPBE. Every one was too far uphill in every method, so the methods' spread doesn't show this error. VASP repeated three of them in all but RPBE, and was a further 0.05 to 0.36 eV uphill (2% to 13% of the error). In rev-vdW-DF2, 93 differences between them of over 0.3 eV (5.1 on average) were 15% off, and 95% had the right sign. So rev-vdW-DF2 missed our pass mark (0.5 eV and 15%). For 3 that burn two precursors' ligands, the mean absolute error was 5.53 eV (8.9% of the mean size) in rev-vdW-DF2, 4.46 (7.1%) in r²SCAN+rVV10, 5.67 (9.1%) in optB88-vdW and 4.88 (7.8%) in RPBE. So rev-vdW-DF2 missed our pass mark (the same).", "Against 15 barriers of small molecules on Ru, Rh, Ir and NiAl, derived from measurements (three are those of functionals that match molecular beams, one of them RPBE), the mean absolute error was 0.41 eV (46% of the mean size) in rev-vdW-DF2, 0.50 (55%) in r²SCAN+rVV10, 0.35 (39%) in optB88-vdW and 0.16 (18%) in RPBE. On average rev-vdW-DF2 put the 7 from the gas 0.56 eV (77%) too low, the 5 splittings on the surface 0.29 eV (31%) too low and the 3 recombinations 0.28 eV (22%) too high. In rev-vdW-DF2, 29 differences between them of over 0.2 eV (0.87 on average) were 58% off, and 86% had the right sign. So rev-vdW-DF2 missed our pass mark (0.2 eV and 25%, with differences under 50% off and 85% right in sign). RPBE met it. Trends between faces are barely tested. No measured case had a halogen, a precursor or a large ligand, or was on Mo or a silicide.", "Against 9 binding energies of H, O and small molecules on Ru, Rh and Ir, derived from measurements, the mean absolute error was 0.33 eV (29% of the mean size) in rev-vdW-DF2, 0.49 (43%) in r²SCAN+rVV10, 0.33 (29%) in optB88-vdW and 0.29 (25%) in RPBE. In rev-vdW-DF2, all of them were too strong. RPBE's error is mostly that of NH₃ and two alkanes, which it binds too weakly or not at all. In rev-vdW-DF2, 7 differences between them of over 0.2 eV (0.61 on average) were 25% off, and 100% had the right sign. So rev-vdW-DF2 missed our pass mark (0.2 eV and 25%, with differences under 50% off and 85% right in sign). Trends between faces are barely tested. No measured case had a halogen, a precursor or a large ligand, or was on Mo or a compound."], "this_network": {"fragments": 93, "steps": {"with a saddle": 121, "with no saddle on their lowest proposed path": 2, "with an estimated top": 3}, "layers": 12}, "how_steps_are_given": "Each functional's list is the reaction energy and the barrier (electronic, in eV), and log10 of the rate constant per second at 200, 300 and 400 °C. All are for the bare face, and count from reactants that lie apart, so crowding changes them. A rate is the constant times each reactant's coverage, and a landing's is for one site at its dose's pressure. The bonds and the prefactor are rev-vdW-DF2's, and the prefactor goes with the electronic barrier at 300 °C. The lists of fastest steps rank only scissions, chosen transfers and desorption, and not additions or most other reverse steps, which may be faster.", "cycle": {"simulation": "rev-vdW-DF2's at 375 °C", "outcome": "self-limited growth", "its last cycle's balance for each Ru atom, to two figures, without traces but with side reactions, which an endless supply of gas can make huge": "Ru(EtCp)(dmpd)(g) + 26 H2O(g) → Ru(s) + 12 CO2(g) + 2.5 CO(g) + 36 H2(g)", "route": "One closed route along that cycle's net flows, for one unit of Ru. Others run beside it, so its net reaction needn't be the balance.", "net": {"reaction": "Ru(EtCp)(dmpd)(g) + 28 H2O(g) → Ru(s) + 14 CO2(g) + 38 H2(g)", "electronic energy, and free energy at 200, 300 and 400 °C with each gas at 1 bar, in eV": {"rev-vdW-DF2": [13.63, -4.91, -7.37, -9.93], "r²SCAN+rVV10": [16.76, -1.78, -4.24, -6.81], "optB88-vdW": [12.12, -6.42, -8.88, -11.44], "RPBE": [12.12, -6.41, -8.87, -11.44]}, "agreement": "The functionals agree on the sign at 300 °C, where they differ by up to 4.64 eV, or 63% of its mean size.", "by_other_methods": {"about": "Enthalpy at 298 K, partly from measurement. The gases and the solid's free atoms are in each method, in Gaussians, with rev-vdW-DF2's vibrations. The atoms condense by their elements' measured enthalpies of sublimation (CRC Handbook, 2000), and a compound forms from its elements in rev-vdW-DF2. It has no spin–orbit coupling, whose lowering of a heavy atom would put deposition further downhill. No rate or simulation uses it. Against the tabulated enthalpies of 12 reductions of gaseous halides and oxides by H₂, the mean absolute error was 0.46 eV (20% of the mean size) in ωB97M-V, 0.55 (23%) in ωB97M(2) and 0.35 (15%) in CCSD(T). So ωB97M-V missed our pass mark (0.5 eV and 15%). On the 26 reactions by which the slabs' methods were checked, the mean absolute error was 0.72 eV (21% of the mean size) in ωB97M-V, 0.85 (25%) in ωB97M(2) and 0.32 (9.4%) in CCSD(T). On the 3 that burn ligands, the mean absolute error was 1.68 eV (2.7% of the mean size) in ωB97M-V, 1.68 (2.7%) in ωB97M(2) and 0.32 (2.1%) in CCSD(T) (on the 1 that gave a value). No scored case had Rh or Ir.", "enthalpy_at_25_°C_eV": {"CCSD(T)": 12.65, "ωB97M-V": 12.31, "ωB97M(2)": 11.98}}}, "doses": [{"dose": "Ru(EtCp)(dmpd)", "sum": "Ru(EtCp)(dmpd)(g) → Ru(s) + 2 CCHCHC* + 2 CCHC* + 7 H2(g)", "steps": [{"step": "Ru(EtCp)(dmpd)(g) → Ru(EtCp)(dmpd)*", "rev-vdW-DF2": [-1.49, 0.0, 3.7, 3.6, 3.6], "r²SCAN+rVV10": [-1.93, 0.0, 3.7, 3.6, 3.6], "optB88-vdW": [-1.49, 0.0, 3.7, 3.6, 3.6], "RPBE": [0.62, 0.62, -7.1, -5.9, -5.0]}, {"step": "Ru(EtCp)(dmpd)* → Ru(CH3C(CH)CHC(CH2)CH3)(EtCp)* + H*", "rev-vdW-DF2": [-2.95, 0.38, 10.8, 11.2, 11.5], "r²SCAN+rVV10": [-3.11, 0.36, 11.1, 11.4, 11.6], "optB88-vdW": [-2.75, 0.55, 9.0, 9.7, 10.2], "RPBE": [-1.98, 1.07, 3.5, 5.1, 6.3], "bonds_at_the_saddle": "C–H 1.45 Å", "log10_prefactor": 14.5}, {"step": "Ru(CH3C(CH)CHC(CH2)CH3)(EtCp)* → Ru(EtCp)* + CH3C(CH)CHC(CH2)CH3*", "rev-vdW-DF2": [-0.31, 0.37, 9.3, 9.9, 10.4], "r²SCAN+rVV10": [-0.4, 0.34, 9.7, 10.2, 10.6], "optB88-vdW": [-0.29, 0.43, 8.7, 9.4, 9.9], "RPBE": [-0.49, 0.33, 9.8, 10.3, 10.7], "bonds_at_the_saddle": "Ru–C 2.72 Å", "log10_prefactor": 13.2}, {"step": "Ru(EtCp)* → Ru(cyclo[C(CHCH3)CHCHCHCH])* + H*", "rev-vdW-DF2": [-0.16, 0.72, 6.3, 7.3, 8.1], "r²SCAN+rVV10": [-0.23, 0.71, 6.4, 7.4, 8.2], "optB88-vdW": [0.09, 0.83, 5.1, 6.3, 7.2], "RPBE": [0.87, 1.09, 2.3, 4.0, 5.3], "bonds_at_the_saddle": "C–H 1.62 Å", "log10_prefactor": 13.6}, {"step": "Ru(cyclo[C(CHCH3)CHCHCHCH])* → Ru* + cyclo[C(CHCH3)CHCHCHCH]*", "rev-vdW-DF2": [-0.47, 0.45, 7.8, 8.7, 9.4], "r²SCAN+rVV10": [-0.49, 0.44, 8.0, 8.9, 9.5], "optB88-vdW": [-0.51, 0.43, 8.1, 8.9, 9.6], "RPBE": [-0.56, 0.45, 7.9, 8.8, 9.4], "bonds_at_the_saddle": "Ru–C 2.54 Å", "log10_prefactor": 12.7}, {"step": "CH3C(CH)CHC(CH2)CH3* → CH3C(C)CHC(CH2)CH3* + H*", "rev-vdW-DF2": [-0.42, 0.18, 12.1, 12.3, 12.5], "r²SCAN+rVV10": [-0.47, 0.18, 12.1, 12.4, 12.5], "optB88-vdW": [-0.4, 0.21, 11.8, 12.1, 12.3], "RPBE": [-0.41, 0.2, 11.9, 12.2, 12.4], "bonds_at_the_saddle": "C–H 1.56 Å", "log10_prefactor": 13.9}, {"step": "CH3C(C)CHC(CH2)CH3* → CH3C(C)CHC(CH)CH3* + H*", "rev-vdW-DF2": [-0.51, 0.31, 10.9, 11.3, 11.6], "r²SCAN+rVV10": [-0.6, 0.26, 11.5, 11.8, 12.0], "optB88-vdW": [-0.42, 0.4, 10.0, 10.6, 11.0], "RPBE": [-0.48, 0.34, 10.6, 11.1, 11.4], "bonds_at_the_saddle": "C–H 1.48 Å", "log10_prefactor": 14.0}, {"step": "CH3C(C)CHC(CH)CH3* → CH3C(C)CHC(C)CH3* + H*", "rev-vdW-DF2": [-0.4, 0.16, 12.3, 12.5, 12.6], "r²SCAN+rVV10": [-0.44, 0.16, 12.4, 12.6, 12.7], "optB88-vdW": [-0.39, 0.19, 12.1, 12.3, 12.5], "RPBE": [-0.4, 0.17, 12.2, 12.4, 12.6], "bonds_at_the_saddle": "C–H 1.56 Å", "log10_prefactor": 13.9}, {"step": "cyclo[C(CHCH3)CHCHCHCH]* → cyclo[C(CHCH2)CHCHCHCH]* + H*", "rev-vdW-DF2": [-0.41, 0.56, 8.0, 8.8, 9.4], "r²SCAN+rVV10": [-0.52, 0.54, 8.2, 9.0, 9.6], "optB88-vdW": [-0.26, 0.66, 6.9, 7.9, 8.7], "RPBE": [-0.18, 0.69, 6.5, 7.6, 8.4], "bonds_at_the_saddle": "C–H 1.38 Å", "log10_prefactor": 13.7}, {"step": "cyclo[C(CHCH2)CHCHCHCH]* → cyclo[C(CHCH)CHCHCHCH]* + H*", "rev-vdW-DF2": [-0.18, 0.42, 9.8, 10.3, 10.7], "r²SCAN+rVV10": [-0.22, 0.42, 9.8, 10.4, 10.8], "optB88-vdW": [-0.1, 0.49, 9.0, 9.7, 10.2], "RPBE": [-0.09, 0.5, 8.9, 9.6, 10.1], "bonds_at_the_saddle": "C–H 1.59 Å", "log10_prefactor": 14.0}, {"step": "CH3C(C)CHC(C)CH3* → CH3C(C)CH* + CH3CC*", "rev-vdW-DF2": [0.49, 1.47, -1.6, 1.1, 2.9], "r²SCAN+rVV10": [0.43, 1.51, -2.0, 0.7, 2.6], "optB88-vdW": [0.57, 1.55, -2.4, 0.4, 2.4], "RPBE": [0.4, 1.47, -1.5, 1.1, 2.9], "bonds_at_the_saddle": "C–C 2.09 Å", "log10_prefactor": 14.0}, {"step": "cyclo[C(CHCH)CHCHCHCH]* → cyclo[C(CHC)CHCHCHCH]* + H*", "rev-vdW-DF2": [-0.24, 0.36, 10.5, 11.0, 11.4], "r²SCAN+rVV10": [-0.29, 0.35, 10.5, 11.0, 11.4], "optB88-vdW": [-0.18, 0.4, 10.0, 10.6, 11.0], "RPBE": [-0.21, 0.38, 10.2, 10.8, 11.2], "bonds_at_the_saddle": "C–H 1.61 Å", "log10_prefactor": 14.1}, {"step": "cyclo[C(CHC)CHCHCHCH]* → CHCHCHC(CH)CHC*", "rev-vdW-DF2": [0.29, 0.95, 3.1, 4.8, 6.0], "r²SCAN+rVV10": [0.22, 1.0, 2.5, 4.3, 5.5], "optB88-vdW": [0.44, 1.01, 2.5, 4.2, 5.5], "RPBE": [0.43, 1.0, 2.5, 4.3, 5.5], "bonds_at_the_saddle": "C–C 1.99 Å", "log10_prefactor": 13.1}, {"step": "CHCHCHC(CH)CHC* → CCHCHC(CH)CHC* + H*", "rev-vdW-DF2": [-0.34, 0.25, 11.5, 11.8, 12.1], "r²SCAN+rVV10": [-0.38, 0.25, 11.5, 11.8, 12.1], "optB88-vdW": [-0.31, 0.27, 11.2, 11.6, 11.9], "RPBE": [-0.33, 0.25, 11.4, 11.8, 12.0], "bonds_at_the_saddle": "C–H 1.60 Å", "log10_prefactor": 14.0}, {"step": "CCHCHC(CH)CHC* → CCHCHC(C)CHC* + H*", "rev-vdW-DF2": [-0.23, 0.34, 10.6, 11.2, 11.6], "r²SCAN+rVV10": [-0.27, 0.39, 10.1, 10.7, 11.2], "optB88-vdW": [-0.18, 0.29, 11.2, 11.6, 12.0], "RPBE": [-0.19, 0.18, 12.4, 12.6, 12.8], "bonds_at_the_saddle": "C–H 1.61 Å", "log10_prefactor": 14.2}, {"step": "CCHCHC(C)CHC* → CCHCHCCHC* + C*", "rev-vdW-DF2": [-0.17, 0.99, 3.0, 4.8, 6.1], "r²SCAN+rVV10": [-0.28, 1.05, 2.4, 4.3, 5.7], "optB88-vdW": [-0.17, 0.9, 4.0, 5.6, 6.8], "RPBE": [-0.19, 0.83, 4.7, 6.3, 7.3], "bonds_at_the_saddle": "C–C 2.16 Å", "log10_prefactor": 13.5}, {"step": "CCHCHCCHC* → CCHCHC* + CHC*", "rev-vdW-DF2": [-0.03, 1.11, 2.3, 4.3, 5.7], "r²SCAN+rVV10": [-0.11, 1.12, 2.2, 4.2, 5.6], "optB88-vdW": [0.01, 1.16, 1.7, 3.8, 5.3], "RPBE": [-0.05, 1.13, 2.1, 4.1, 5.6], "bonds_at_the_saddle": "C–C 1.89 Å", "log10_prefactor": 14.0}, {"step": "CH3C(C)CH* → CH3C(C)C* + H*", "rev-vdW-DF2": [0.07, 0.63, 7.6, 8.6, 9.3], "r²SCAN+rVV10": [0.05, 0.65, 7.5, 8.5, 9.2], "optB88-vdW": [0.16, 0.71, 6.8, 7.9, 8.7], "RPBE": [0.14, 0.7, 6.9, 8.0, 8.7], "bonds_at_the_saddle": "C–H 1.66 Å", "log10_prefactor": 14.2}, {"step": "CH3C(C)C* → CH3CC* + C*", "rev-vdW-DF2": [-0.26, 0.82, 5.0, 6.5, 7.6], "r²SCAN+rVV10": [-0.4, 0.82, 5.1, 6.6, 7.6], "optB88-vdW": [-0.23, 0.82, 5.0, 6.5, 7.6], "RPBE": [-0.21, 0.84, 4.9, 6.4, 7.5], "bonds_at_the_saddle": "C–C 2.05 Å", "log10_prefactor": 13.8}, {"step": "CH3CC* → CH3C* + C*", "times": "2", "rev-vdW-DF2": [-0.33, 0.95, 3.1, 4.8, 6.0], "r²SCAN+rVV10": [-0.43, 0.98, 2.9, 4.6, 5.9], "optB88-vdW": [-0.35, 0.95, 3.2, 4.9, 6.1], "RPBE": [-0.28, 0.96, 3.0, 4.7, 5.9], "bonds_at_the_saddle": "C–C 2.07 Å", "log10_prefactor": 13.2}, {"step": "CH3C* → CH2C* + H*", "times": "2", "rev-vdW-DF2": [-0.1, 0.47, 8.3, 8.9, 9.4], "r²SCAN+rVV10": [-0.18, 0.42, 8.8, 9.3, 9.8], "optB88-vdW": [-0.01, 0.56, 7.3, 8.1, 8.7], "RPBE": [0.08, 0.64, 6.5, 7.5, 8.2], "bonds_at_the_saddle": "C–H 1.61 Å", "log10_prefactor": 13.1}, {"step": "CH2C* → CHC* + H*", "times": "2", "rev-vdW-DF2": [-0.1, 0.81, 6.2, 7.5, 8.4], "r²SCAN+rVV10": [-0.18, 0.77, 6.6, 7.8, 8.7], "optB88-vdW": [0.03, 0.94, 4.8, 6.3, 7.4], "RPBE": [0.05, 0.93, 4.9, 6.4, 7.4], "bonds_at_the_saddle": "C–H 1.48 Å", "log10_prefactor": 14.6}, {"step": "CHC* + C* → CCHC*", "times": "3", "rev-vdW-DF2": [0.33, 1.23, 0.0, 2.3, 3.9], "r²SCAN+rVV10": [0.47, 1.34, -1.1, 1.4, 3.1], "optB88-vdW": [0.3, 1.25, -0.1, 2.2, 3.8], "RPBE": [0.27, 1.23, 0.1, 2.3, 3.9], "bonds_at_the_saddle": "C–C 1.90 Å", "log10_prefactor": 13.1}, {"step": "CCHC* + H* → CHCHC*", "rev-vdW-DF2": [-0.09, 0.56, 7.3, 8.3, 9.1], "r²SCAN+rVV10": [-0.06, 0.6, 6.9, 8.0, 8.8], "optB88-vdW": [-0.17, 0.56, 7.3, 8.4, 9.1], "RPBE": [-0.14, 0.56, 7.3, 8.4, 9.1], "bonds_at_the_saddle": "C–H 1.67 Å", "log10_prefactor": 13.3}, {"step": "CHCHC* + C* → CCHCHC*", "rev-vdW-DF2": [-0.28, 1.02, 2.0, 3.9, 5.3], "r²SCAN+rVV10": [-0.14, 1.16, 0.5, 2.7, 4.2], "optB88-vdW": [-0.3, 1.04, 1.8, 3.8, 5.1], "RPBE": [-0.34, 1.01, 2.1, 4.0, 5.4], "bonds_at_the_saddle": "C–C 2.00 Å", "log10_prefactor": 12.9}, {"step": "2 H* → H2*, with no saddle by assumption", "times": "7", "note": "Many starts of H2* fell apart as they relaxed on the learned potential PET-MAD, so the simulation lets it split and rejoin with no saddle, beside any path that has one. DFT didn't test that.", "reaction_energy_eV": {"rev-vdW-DF2": 0.71, "r²SCAN+rVV10": 0.77, "optB88-vdW": 0.67, "RPBE": 0.66}}, {"step": "H2* → H2(g)", "times": "7", "rev-vdW-DF2": [0.52, 0.52, 9.1, 9.9, 10.5], "r²SCAN+rVV10": [0.69, 0.69, 7.3, 8.5, 9.3], "optB88-vdW": [0.44, 0.44, 9.9, 10.6, 11.1], "RPBE": [0.28, 0.28, 11.6, 12.0, 12.3], "log10_prefactor": 14.5}, {"step": "Ru* → Ru(s)", "reaction_energy_eV": {"rev-vdW-DF2": -1.34, "r²SCAN+rVV10": -1.37, "optB88-vdW": -1.26, "RPBE": -1.24}}]}, {"dose": "H2O", "sum": "2 CCHCHC* + 2 CCHC* + 28 H2O(g) → 14 CO2(g) + 31 H2(g)", "steps": [{"step": "CCHCHC* → CHCHC* + C*", "times": "2", "rev-vdW-DF2": [0.28, 1.3, -0.4, 1.9, 3.6], "r²SCAN+rVV10": [0.14, 1.3, -0.4, 2.0, 3.6], "optB88-vdW": [0.3, 1.33, -0.7, 1.7, 3.4], "RPBE": [0.34, 1.35, -1.0, 1.5, 3.2], "bonds_at_the_saddle": "C–C 2.00 Å", "log10_prefactor": 13.4}, {"step": "CHCHC* → CCHC* + H*", "times": "2", "rev-vdW-DF2": [0.09, 0.65, 7.6, 8.6, 9.3], "r²SCAN+rVV10": [0.06, 0.66, 7.5, 8.5, 9.2], "optB88-vdW": [0.17, 0.73, 6.7, 7.9, 8.7], "RPBE": [0.14, 0.7, 7.0, 8.1, 8.9], "bonds_at_the_saddle": "C–H 1.67 Å", "log10_prefactor": 14.3}, {"step": "CCHC* → CHC* + C*", "times": "4", "rev-vdW-DF2": [-0.33, 0.91, 4.3, 5.9, 7.1], "r²SCAN+rVV10": [-0.47, 0.86, 4.7, 6.3, 7.4], "optB88-vdW": [-0.3, 0.95, 3.9, 5.6, 6.8], "RPBE": [-0.27, 0.96, 3.7, 5.5, 6.7], "bonds_at_the_saddle": "C–C 1.90 Å", "log10_prefactor": 13.9}, {"step": "H2O(g) → H2O*", "times": "28", "rev-vdW-DF2": [-0.61, 0.0, 5.3, 5.2, 5.2], "r²SCAN+rVV10": [-0.74, 0.0, 5.3, 5.2, 5.2], "optB88-vdW": [-0.61, 0.0, 5.3, 5.2, 5.2], "RPBE": [-0.17, 0.0, 4.6, 4.5, 4.5]}, {"step": "CHC* → CH* + C*", "times": "4", "rev-vdW-DF2": [-0.3, 1.04, 2.1, 3.9, 5.3], "r²SCAN+rVV10": [-0.41, 1.07, 1.8, 3.7, 5.1], "optB88-vdW": [-0.32, 1.03, 2.2, 4.0, 5.4], "RPBE": [-0.26, 1.05, 2.0, 3.9, 5.2], "bonds_at_the_saddle": "C–C 2.12 Å", "log10_prefactor": 13.1}, {"step": "CH* → C* + H*", "times": "4", "rev-vdW-DF2": [0.05, 0.84, 5.2, 6.6, 7.6], "r²SCAN+rVV10": [-0.04, 0.82, 5.4, 6.8, 7.8], "optB88-vdW": [0.11, 0.9, 4.6, 6.1, 7.2], "RPBE": [0.12, 0.9, 4.7, 6.2, 7.2], "bonds_at_the_saddle": "C–H 1.62 Å", "log10_prefactor": 14.1}, {"step": "2 H* → H2*, with no saddle by assumption", "times": "31", "values": "as above"}, {"step": "H2* → H2(g)", "times": "31", "values": "as above"}, {"step": "CO2* → CO2(g)", "times": "14", "rev-vdW-DF2": [0.5, 0.5, 10.9, 11.8, 12.4], "r²SCAN+rVV10": [0.74, 0.74, 8.3, 9.7, 10.6], "optB88-vdW": [0.45, 0.45, 11.4, 12.2, 12.8], "RPBE": [-0.37, 0.0, 13.0, 13.1, 13.1], "log10_prefactor": 16.2}, {"step": "H2O* + O* → 2 OH*", "times": "28", "rev-vdW-DF2": [0.2, 0.53, 7.3, 8.0, 8.6], "r²SCAN+rVV10": [0.18, 0.61, 6.5, 7.4, 8.0], "optB88-vdW": [0.21, 0.54, 7.2, 8.0, 8.6], "RPBE": [0.39, 0.57, 6.9, 7.7, 8.3], "bonds_at_the_saddle": "O–H 1.30 Å, H–O 1.16 Å", "log10_prefactor": 12.7}, {"step": "OH* → H* + O*", "times": "56", "rev-vdW-DF2": [-0.73, 0.91, 4.6, 6.1, 7.1], "r²SCAN+rVV10": [-0.81, 0.96, 4.0, 5.6, 6.7], "optB88-vdW": [-0.7, 0.94, 4.3, 5.8, 6.8], "RPBE": [-0.67, 0.95, 4.2, 5.7, 6.8], "bonds_at_the_saddle": "O–H 1.33 Å", "log10_prefactor": 14.1}, {"step": "C* + O* → CO*", "times": "14", "rev-vdW-DF2": [0.25, 2.28, -10.4, -6.1, -3.2], "r²SCAN+rVV10": [0.44, 2.51, -12.7, -8.1, -4.8], "optB88-vdW": [0.18, 2.3, -10.6, -6.3, -3.3], "RPBE": [-0.21, 2.21, -9.6, -5.5, -2.6], "bonds_at_the_saddle": "C–O 1.77 Å", "log10_prefactor": 13.9}, {"step": "CO* + O* → CO2*", "times": "14", "rev-vdW-DF2": [1.39, 1.67, -4.9, -1.8, 0.4], "r²SCAN+rVV10": [1.45, 1.85, -6.7, -3.3, -0.9], "optB88-vdW": [1.46, 1.68, -5.0, -1.9, 0.3], "RPBE": [1.5, 1.68, -4.9, -1.8, 0.3], "bonds_at_the_saddle": "O–C 1.69 Å", "log10_prefactor": 12.9}]}]}, "competing_reactions": {"fastest_steps_of_each_reactant_and_ligand": {"Ru(EtCp)(dmpd)*": [{"step": "Ru(EtCp)(dmpd)* → Ru(CH3C(CH)CHC(CH2)CH3)(EtCp)* + H*", "values": "as above"}, {"step": "Ru(EtCp)(dmpd)* → Ru(cyclo[C(CHCH3)CHCHCHCH])(dmpd)* + H*", "rev-vdW-DF2": [-2.78, 0.31, 10.2, 10.6, 10.9], "r²SCAN+rVV10": [-3.01, 0.33, 9.9, 10.4, 10.7], "optB88-vdW": [-2.47, 0.43, 8.9, 9.5, 10.0], "RPBE": [-1.11, 0.55, 7.6, 8.4, 9.1], "bonds_at_the_saddle": "C–H 1.43 Å", "log10_prefactor": 13.3}, {"step": "Ru(EtCp)(dmpd)* → Ru(EtCp)* + dmpd*", "note": "Its top isn't a converged saddle, but is held where a learned potential's was.", "rev-vdW-DF2": [-2.82, 0.77, 5.0, 6.3, 7.2], "r²SCAN+rVV10": [-3.05, 0.83, 4.3, 5.8, 6.8], "optB88-vdW": [-2.63, 0.8, 4.6, 6.0, 7.0], "RPBE": [-2.04, 0.89, 3.7, 5.3, 6.3], "log10_prefactor": 13.1}, {"step": "Ru(EtCp)(dmpd)* → Ru(EtCp)(dmpd)(g)", "rev-vdW-DF2": [1.49, 1.49, 1.3, 4.0, 6.0], "r²SCAN+rVV10": [1.93, 1.93, -3.4, 0.2, 2.7], "optB88-vdW": [1.49, 1.49, 1.3, 4.0, 6.0], "RPBE": [-0.62, 0.0, 13.0, 13.1, 13.1], "log10_prefactor": 17.2}], "H2O*": [{"step": "H2O* → H2O(g)", "rev-vdW-DF2": [0.61, 0.61, 9.0, 9.9, 10.6], "r²SCAN+rVV10": [0.74, 0.74, 7.6, 8.8, 9.6], "optB88-vdW": [0.61, 0.61, 9.0, 10.0, 10.6], "RPBE": [0.17, 0.17, 13.0, 13.1, 13.1], "log10_prefactor": 15.3}, {"step": "H2O* + O* → 2 OH*", "values": "as above"}, {"step": "H2O* → OH* + H*", "rev-vdW-DF2": [-0.53, 0.81, 5.6, 6.7, 7.6], "r²SCAN+rVV10": [-0.62, 0.87, 4.9, 6.2, 7.1], "optB88-vdW": [-0.49, 0.84, 5.3, 6.5, 7.3], "RPBE": [-0.28, 0.89, 4.7, 6.0, 6.9], "bonds_at_the_saddle": "O–H 1.45 Å", "log10_prefactor": 13.8}], "dmpd*": [{"step": "dmpd* → CH3C(CH)CHC(CH2)CH3* + H*", "rev-vdW-DF2": [-0.44, 0.32, 10.8, 11.2, 11.5], "r²SCAN+rVV10": [-0.46, 0.3, 11.1, 11.5, 11.7], "optB88-vdW": [-0.41, 0.39, 10.1, 10.6, 11.0], "RPBE": [-0.43, 0.35, 10.5, 11.0, 11.3], "bonds_at_the_saddle": "C–H 1.56 Å", "log10_prefactor": 14.1}], "(EtCp)*": [{"step": "(EtCp)* → cyclo[C(CHCH3)CHCHCHCH]* + H*", "rev-vdW-DF2": [-0.63, 0.17, 12.1, 12.3, 12.4], "r²SCAN+rVV10": [-0.68, 0.17, 12.1, 12.2, 12.4], "optB88-vdW": [-0.57, 0.24, 11.4, 11.7, 11.9], "RPBE": [-0.48, 0.24, 11.3, 11.6, 11.8], "bonds_at_the_saddle": "C–H 1.46 Å", "log10_prefactor": 13.7}]}, "the_precursor_alone": {"about": "One dose and purge of the precursor on the clean face at 400 °C, in rev-vdW-DF2's simulation.", "gases_given_off_less_taken_up_per_nm2": {"H2(g)": 9.0, "Ru(EtCp)(dmpd)(g)": -1.3}, "left_on_each_nm2": {"CCHCHC*": 2.2, "CCHCHC(C)CHC*": 1.1, "CCHC*": 0.38, "CCHCHCCHC*": 0.095}, "one_of_its_routes": "Ru(EtCp)(dmpd)(g) → Ru(s) + CCHCHC(C)CHC* + CCHCHC* + CCHC* + 7 H2(g)", "steps": [{"step": "Ru(EtCp)(dmpd)(g) → Ru(EtCp)(dmpd)*", "values": "as above"}, {"step": "Ru(EtCp)(dmpd)* → Ru(CH3C(CH)CHC(CH2)CH3)(EtCp)* + H*", "values": "as above"}, {"step": "Ru(CH3C(CH)CHC(CH2)CH3)(EtCp)* → Ru(EtCp)* + CH3C(CH)CHC(CH2)CH3*", "values": "as above"}, {"step": "Ru(EtCp)* → Ru(cyclo[C(CHCH3)CHCHCHCH])* + H*", "values": "as above"}, {"step": "Ru(cyclo[C(CHCH3)CHCHCHCH])* → Ru* + cyclo[C(CHCH3)CHCHCHCH]*", "values": "as above"}, {"step": "CH3C(CH)CHC(CH2)CH3* → CH3C(C)CHC(CH2)CH3* + H*", "values": "as above"}, {"step": "CH3C(C)CHC(CH2)CH3* → CH3C(C)CHC(CH)CH3* + H*", "values": "as above"}, {"step": "CH3C(C)CHC(CH)CH3* → CH3C(C)CHC(C)CH3* + H*", "values": "as above"}, {"step": "cyclo[C(CHCH3)CHCHCHCH]* → cyclo[C(CHCH2)CHCHCHCH]* + H*", "values": "as above"}, {"step": "cyclo[C(CHCH2)CHCHCHCH]* → cyclo[C(CHCH)CHCHCHCH]* + H*", "values": "as above"}, {"step": "CH3C(C)CHC(C)CH3* → CH3C(C)CH* + CH3CC*", "values": "as above"}, {"step": "cyclo[C(CHCH)CHCHCHCH]* → cyclo[C(CHC)CHCHCHCH]* + H*", "values": "as above"}, {"step": "cyclo[C(CHC)CHCHCHCH]* → CHCHCHC(CH)CHC*", "values": "as above"}, {"step": "CHCHCHC(CH)CHC* → CCHCHC(CH)CHC* + H*", "values": "as above"}, {"step": "CCHCHC(CH)CHC* → CCHCHC(C)CHC* + H*", "values": "as above"}, {"step": "CH3C(C)CH* → CH3C(C)C* + H*", "values": "as above"}, {"step": "CH3C(C)C* → CH3CC* + C*", "values": "as above"}, {"step": "CH3CC* → CH3C* + C*", "times": "2", "values": "as above"}, {"step": "CH3C* → CH2C* + H*", "times": "2", "values": "as above"}, {"step": "CH2C* → CHC* + H*", "times": "2", "values": "as above"}, {"step": "CHC* + C* → CCHC*", "times": "2", "values": "as above"}, {"step": "CCHC* + H* → CHCHC*", "values": "as above"}, {"step": "CHCHC* + C* → CCHCHC*", "values": "as above"}, {"step": "2 H* → H2*, with no saddle by assumption", "times": "7", "values": "as above"}, {"step": "H2* → H2(g)", "times": "7", "values": "as above"}, {"step": "Ru* → Ru(s)", "values": "as above"}]}, "by_thermodynamics": {"about": "Each reactant's most favourable overall reaction by itself or with the film, whatever its rate, among the calculated solids and this network's gases, by rev-vdW-DF2's free energy at 300 °C.", "Ru(EtCp)(dmpd)": {"reaction": "Ru(EtCp)(dmpd)(g) → Ru(s) + 9 C(s) + 5 CH4(g)", "electronic energy, and free energy at 200, 300 and 400 °C with each gas at 1 bar, in eV": {"rev-vdW-DF2": [-5.27, -7.92, -8.41, -8.88], "r²SCAN+rVV10": [-5.35, -8.01, -8.5, -8.97], "optB88-vdW": [-5.42, -8.07, -8.56, -9.03], "RPBE": [-4.61, -7.27, -7.76, -8.23]}, "agreement": "The functionals agree on the sign at 300 °C, where they differ by up to 0.80 eV, or 10% of its mean size."}, "H2O": "none"}, "decomposition_in_the_gas": {"method": "Single points in Gaussian bases in our DFT code, on PBE0-D3(BJ) structures, for the single steps that a search with the learned potential OrbMol-v2 found likeliest. Saddles have transition-state theory's rates, and bonds that break without one a ceiling, from rejoining at every collision. The rates are for 10 Pa of the vapour in 100 Pa of N2, and are forward ones alone, so less is lost where the products rejoin. Surfaces, chains and routes of several steps aren't counted, and can be far faster. Against 5 measured rates of silanes' and aluminium alkyls' eliminations at high pressure, the rates were off by a mean factor of 18.1 in ωB97M-V, 19.8 in PBE0-D3(BJ) and 86.0 in r²SCAN-D4. As free-energy barriers, in ωB97M-V, 8 differences between them of over 0.2 eV (0.68 on average) were 29% off, and 100% had the right sign. So ωB97M-V missed our pass mark (tenfold, with differences under 50% off and 85% right in sign). No transition metal's rate was checked, nor the slowing at low pressure. These rates aren't in the simulation.", "Ru(EtCp)(dmpd)": {"fastest_at_400_°C": "Ru(EtCp)(dmpd) → Ru(cyclo[C(CH2)CHCHCHCH])(dmpd) + CH3", "log10 of a ceiling on the calculated channels' forward rate per second at 200, 300 and 400 °C": {"ωB97M-V": [-18.6, -11.9, -7.2], "PBE0-D3(BJ)": [-16.9, -10.5, -6.0], "r²SCAN-D4": [-13.4, -7.6, -3.6], "ωB97M(2)": [-18.8, -12.1, -7.4]}}, "H2O": {"fastest_at_400_°C": "H2O → OH + H", "log10 of a ceiling on the calculated channels' forward rate per second at 200, 300 and 400 °C": {"ωB97M-V": [-45.4, -36.0, -29.4], "PBE0-D3(BJ)": [-44.1, -35.0, -28.5], "r²SCAN-D4": [-44.1, -34.9, -28.5], "ωB97M(2)": [-45.7, -36.3, -29.6], "CCSD(T)": [-45.7, -36.3, -29.6]}}}}, "simulated_growth": {"about": "Simulated every 25 °C. Growth is the metal's atoms a nm² in the last cycle, and counts from 0.15. It's unlimited, as in chemical vapour deposition, if it's over 30 or if a dose of the precursor by itself still deposits over a quarter as much after 200 to 1,900 s of it, on the shared steps, which lack any traps or routes that this cycle's add. That deposit may then still be changing, by tenfold or more. What one reactant deposits otherwise is named at about that share, and etching is a net loss of the metal. Such rates assume an endless supply of gas. Self-limited growth needn't be saturated, since the cycle may clear the residues that stop a reactant by itself. A window is where growth is self-limited, the metal's share of the deposit is within 9 at.% of the film's, the precursor doesn't go on depositing with its residues, and no foreign solid is named. One is named only if it's favoured at the end of every dose (in unlimited growth, of the precursor's), among the elements and the incomplete set of compounds, nearly all binary, that were calculated. The face also has to hold over one atom a nm² of each of its foreign elements, even if only in whole ligands, so a solid may be favoured within a window too. Of several, the one that gains most for each of its atoms is named, though another may be more stable. Where the cycles swing, and no solid passes that test in all of them, one that passes it in over half of them is named. All four functionals put every checked deposition from a halide, a carbonyl or RuO4 too far uphill, by about half of its enthalpy's mean size, so a lack of growth, or etching, may be false even where they agree.", "doubt": "The precursor's carbon has no sink in the model's main runs, so any that stays shuts the face, and limits the growth by assumption. A lack of deposition by the precursor alone, or a window's upper end, is therefore no sign that it's stable. In the other limit, if its carbon can also become graphite with no barrier, which may be too easy, the precursor alone first goes on depositing at 250 °C in rev-vdW-DF2. Only bare C atoms and chains become graphite, so any other fragments can jam the face, and delay that by over 100 K. At 300 to 325 °C in rev-vdW-DF2; 300 to 350 °C in r²SCAN+rVV10; 300 °C in optB88-vdW the cycles don't settle, but swing, and their mean is given. Such swings need the model's uniform layer, and may not be real. Whether rev-vdW-DF2 has a window rests on which adsorbates are assumed to crowd each other.", "rev-vdW-DF2": {"outcomes": {"50 to 275 °C": "no growth of Ru, with solid C favoured", "300 to 325 °C": "self-limited growth, with solid C favoured", "350 to 650 °C": "self-limited growth"}, "°C": [100, 150, 200, 250, 300, 350, 400], "Ru in a cycle": [0, 0, 0, 0, 0.41, 1.4, 1.6], "Ru from the precursor alone, with no sink for its carbon": [0, 0, 0, 0, 0, 0, 0], "Ru from the precursor alone, if its residues can form solids, and its carbon graphite, with no barrier": [0, 0, 0, 1.5, 3.6, 25, 530], "where_the_layer_swings_from_cycle_to_cycle_so_that_the_last_ones'_mean_is_given": "300 to 325 °C", "C left in broken ligands by its first dose": [20, 20, 20, 19, 19, 19, 19], "at_275_°C_where_the_cycles_give_no_growth": {"left_on_each_nm2": {"O*": 12, "CCHCHC*": 4.0, "C*": 0.16, "CCHC*": 0.083}, "most_limiting_step": "C* + O* → CO*, in the dose and purge of H2O. Its barrier on the bare face is 2.28 eV. Made ten times faster both ways, it raises the growth a few cycles later from 0.058 to 0.28, the most of 35 tried that pile up no residue. Over the last 20 of 200 more cycles the mean growth is 0.28 with that haste, and 0.058 without."}}, "r²SCAN+rVV10": {"outcomes": {"50 to 300 °C": "no growth of Ru, with solid C favoured", "325 °C": "self-limited growth, with solid C favoured", "350 to 650 °C": "self-limited growth"}, "°C": [100, 150, 200, 250, 300, 350, 400], "Ru in a cycle": [0, 0, 0, 0, 0.043, 0.73, 1.4], "Ru from the precursor alone, with no sink for its carbon": [0, 0, 0, 0, 0, 0, 0], "Ru from the precursor alone, if its residues can form solids, and its carbon graphite, with no barrier": [0, 0, 0, 0, 1.6, 4.0, 42], "where_the_layer_swings_from_cycle_to_cycle_so_that_the_last_ones'_mean_is_given": "300 to 350 °C", "C left in broken ligands by its first dose": [21, 20, 20, 20, 19, 19, 19], "at_300_°C_where_the_cycles_give_no_growth": {"left_on_each_nm2": {"O*": 13, "CCHCHC*": 4.0, "C*": 0.14, "CCHC*": 0.11}}}, "optB88-vdW": {"outcomes": {"50 to 275 °C": "no growth of Ru, with solid C favoured", "300 °C": "self-limited growth, with solid C favoured", "325 to 650 °C": "self-limited growth"}, "°C": [100, 150, 200, 250, 300, 350, 400], "Ru in a cycle": [0, 0, 0, 0, 0.4, 1.4, 1.6], "Ru from the precursor alone, with no sink for its carbon": [0, 0, 0, 0, 0, 0, 0], "Ru from the precursor alone, if its residues can form solids, and its carbon graphite, with no barrier": [0, 0, 0, 1.2, 3.9, 30, 380], "where_the_layer_swings_from_cycle_to_cycle_so_that_the_last_ones'_mean_is_given": "300 °C", "C left in broken ligands by its first dose": [18, 18, 18, 18, 18, 18, 18], "at_275_°C_where_the_cycles_give_no_growth": {"left_on_each_nm2": {"O*": 11, "CCHCHC*": 3.8, "C*": 0.29, "CCHCHCCHC*": 0.058}, "most_limiting_step": "C* + O* → CO*, in the dose and purge of H2O. Its barrier on the bare face is 2.30 eV. Made ten times faster both ways, it raises the growth a few cycles later from 0.087 to 0.24, the most of 37 tried that pile up no residue. Over the last 20 of 200 more cycles the mean growth is 0.24 with that haste, and 0.087 without."}}, "RPBE": {"outcomes": {"50 to 650 °C": "no growth of Ru"}, "°C": [100, 150, 200, 250, 300, 350, 400], "Ru in a cycle": [0, 0, 0, 0, 0, 0, 0], "Ru from the precursor alone, with no sink for its carbon": [0, 0, 0, 0, 0, 0, 0], "Ru from the precursor alone, if its residues can form solids, and its carbon graphite, with no barrier": [0, 0, 0, 0, 0, 0, 0], "C left in broken ligands by its first dose": [0, 0, 0, 0, 0, 0, 0], "at_400_°C_where_the_cycles_give_no_growth": {"left_on_each_nm2": {"O*": 12}, "most_limiting_step": "Ru(EtCp)(dmpd)* → Ru(cyclo[C(CHCH3)CHCHCHCH])(dmpd)* + H*, in the dose and purge of Ru(EtCp)(dmpd). Its barrier on the bare face is 0.55 eV. Made ten times faster both ways, it raises the growth a few cycles later from 2.3e-08 to 2.2e-07, the most of 42 tried that pile up no residue. Over the last 20 of 200 more cycles the mean growth is 2.2e-07 with that haste, and 2.3e-08 without."}}, "rev-vdW-DF2, if every adsorbate crowds every other": {"50 to 350 °C": "no growth of Ru, with solid C favoured", "375 °C": "no growth of Ru", "400 °C": "no growth of Ru, with solid RuO2 favoured", "425 to 450 °C": "self-limited growth, with solid C favoured", "475 to 575 °C": "no growth of Ru, with solid RuO2 favoured", "600 to 650 °C": "no growth of Ru"}}, "one_simulated_cycle": {"about": "Cycle 4 of rev-vdW-DF2's simulation at 375 °C, on each nm². Only the largest amounts are given.", "doses": [{"dose": "Ru(EtCp)(dmpd)", "gases_given_off_less_taken_up": {"H2(g)": 11, "CO(g)": 3.1, "CO2(g)": 2.4, "Ru(EtCp)(dmpd)(g)": -1.4, "H2O(g)": 0.29}, "left_after_its_purge": {"O*": 5.9, "CCHCHC*": 2.9, "C*": 0.8, "CCHC*": 0.39, "CCHCHC(C)CHC*": 0.11, "CCHCHCCHC*": 0.06}}, {"dose": "H2O", "gases_given_off_less_taken_up": {"H2(g)": 41, "H2O(g)": -37, "CO2(g)": 14, "CO(g)": 0.5}, "left_after_its_purge": {"O*": 14}}]}, "simulated_window_up_to_400_°C": {"rev-vdW-DF2": "350 to 400 °C", "r²SCAN+rVV10": "350 to 400 °C", "optB88-vdW": "325 to 400 °C", "RPBE": "none", "agreement": "The functionals disagree on whether there is one.", "rev-vdW-DF2, if every adsorbate crowds every other": "none", "what the precursor's own deposition leaves of each window if its carbon can also become graphite with no barrier": {"rev-vdW-DF2": "none", "r²SCAN+rVV10": "none", "optB88-vdW": "none"}, "caveat": "Within rev-vdW-DF2's window, a long dose of the precursor by itself favours solid C. It might go on decomposing on that solid, which the model can't show, so a real window may end far lower.", "solids_within_a_cycle": "At 375 °C rev-vdW-DF2 favours solid C after Ru(EtCp)(dmpd), by 0.74 eV an atom; and RuO2 after H2O, by 0.20 eV an atom. The model keeps such atoms on top, for another dose to remove, so a real film may be less pure, or that solid.", "self-limited growth, without the window's other conditions": {"rev-vdW-DF2": "300 to 400 °C", "r²SCAN+rVV10": "325 to 400 °C", "optB88-vdW": "300 to 400 °C", "RPBE": "none"}}}